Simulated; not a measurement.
{"property": "capture of carriers at a defect's level", "host": "α-quartz SiO₂", "formula": "SiO2", "space_group": "P3_221", "defect": "Mg on a site of Si next to Mg on a site of Si", "symbol": "Mg_Si–Mg_Si", "level": "(0/-1)", "method": "Every value is calculated by DFT, and not measured, in our plane-wave PAW DFT code. Each is under its method's name: the screened hybrid HSE06; DD-r²SCAN, which is r²SCAN with a share of 1/ε∞ = 0.417 of unscreened exact exchange; the middle-range hybrid HISS; or plain r²SCAN, whose gap is too narrow. The cell has 144 sites, on r²SCAN's lattice, with one mean-value k-point and smooth cutoffs centred on 510 eV (HSE06 and HISS) and 540 eV (DD-r²SCAN and r²SCAN). Each charge's start came from a search of many sites, shapes and spins in r²SCAN and HSE06, on an earlier build. HSE06 relaxed those starts. To find two states that a downhill path joins, one charge's structure is then given the other charge and relaxed. Each method relaxed both states at those spins, and followed each along the line through the minima, with closed shells kept unpolarised. Lower electronic states were searched for at both minima's structures, and not at the other points. The points take a looser SCF tolerance than the default, which moved a test's energy by under 0.2 meV. Where the carrier leaves its orbital on the defect, the difference of the two curves is extended as a straight line. Levels have Kumagai and Oba's correction (Phys. Rev. B 89, 195205), and count from that method's own band edges. The ions beyond the cell are added, as a second vibration that a point charge displaces, to the relaxation energies, Huang–Rhys factors, light, barriers and cross-sections. Cross-sections follow Alkauskas, Yan and Van de Walle (Phys. Rev. B 90, 075202), on each method's anharmonic curves. All take HSE06's electron–phonon coupling with the bands within 26 meV of the edge, uncorrected for the cell's charge, and a point charge's Sommerfeld factor at HSE06's harmonic mean mass. That analysis is by our own code. There is no spin–orbit coupling, dispersion term, vibrational entropy or narrowing of the gap by vibrations.", "lab_check": {"result": "This kind missed most of the marks that were set before it was compared with measurements. Only its levels passed. The figures are HSE06's, mostly for Si, Ge and GaN, and no gate oxide or silicon nitride was checked.", "levels": "Passed in HSE06 and DD-r²SCAN, and missed in the other two. 55 of 57 were found, and missed by 0.13 eV on average (10% of the gap), and by up to 0.67. DD-r²SCAN's missed by 0.13, HISS's by 0.18 and r²SCAN's by 0.28. Differences within a host missed by 0.14 eV, which is 90% of their mean size, though those over 0.2 eV had the right sign in 93% of pairs. The only three in oxides (Ga₂O₃ and ZnO) were all about 0.4 eV too shallow (34 to 71% of their depth). HSE06's gaps of GaN and AlN are 8% too narrow, and the other hybrids' 5 to 16% too wide. Oxides' gaps may be further off.", "relaxation_energies": "Missed. 20 were too large by 0.17 eV on average (53% of the measured mean), as an offset and not a factor, and the other hybrids' were larger still. In GaN about 0.07 eV of that comes from how the measured ones are defined. Changes within a host were good to 28%, and those over 0.1 eV had the right sign in 96% of pairs. Ten phonon energies were 37% too low, largely as they leave out the ions beyond the cell.", "light": "Missed. All 16 energies were too low, by 0.45 eV on average (17%; DD-r²SCAN's missed by 12% and HISS's by 11%) and by up to 1.3 in ZnO, though changes over 0.2 eV within a host all had the right sign. Ten widths in GaN were within 11% on average, but their order was unreliable.", "cross_sections": "Missed badly. 30 of 44 got a value. The 16 that release under three times their relaxation energy were off by a median factor of 10, and by up to 10⁵. The other 14 were off by a median factor of about 6,000, and by up to 10¹⁰ or more, nearly all too low, as were all 7 at attractive centres.", "barriers": "Missed. The cross-sections' own had a value for only 11, which missed by 0.02 eV on average, or as much as their size. Of the 16 classical barriers on the curves, 8 were under 0.1 eV, and the rest were 0.12 to 2.3 eV. So a high barrier or a small cross-section here doesn't show that the real capture is slow."}, "known_error": "A random sample, of 69 levels of 25 defects, was repeated in HSE06 in a cell about twice as large, at one k-point. In gaps over 2 eV the levels moved by 0.3% of the gap on average, the relaxation energies by 1.5% of their mean and the barriers by 5% of theirs. In narrower gaps those were 1.3%, 7% and 27%, the last mostly in a few cases. Cross-sections typically moved under twofold, but at worst by over 10⁵ (in Ge). By the later, fuller set of those repeats, about one in nine distances between the minima, and one in seven Huang–Rhys factors, moved by 10% or more. Searching 26 crossings in all coordinates changed their barriers by about 20% of their mean, and lowered 5 by over 0.1 eV. In a small cell, VASP's HSE06 repeated 172 sums of the two relaxation energies to 0.3% of their mean in the wider gaps, and to 0.5% in the narrower. In one more it ended in another electronic state, and was 55% higher. A barrier that rests on an extended curve is rough. Searching 61 defects again, with three times the random moves, found a lower state at 7 of their 183 stable charges (4%).", "definitions": "Q is the mass-weighted distance along the straight line from the higher charge's minimum (x = 0) to the lower's (x = 1). A charge's relaxation energy is its energy at the other's structure above its own minimum. Its phonon energy is from the cell's curvature along Q about that minimum, and its Huang–Rhys factor counts the phonons in its relaxation. A barrier on the curves is the least classical energy at which the two states meet, with the carrier at its band's edge. Tunnelling or a crossing off the line can make a real activation energy far lower, and a repulsive centre's field adds to it. Marcus's is (released − λ)²/4λ, for the mean relaxation energy λ, where the two are within twofold. A capture is inverted if it releases more than the final charge's relaxation energy. Light's energies are vertical ones, between the level and that band's edge. They're given where they lie in the gap and both charges keep the carrier on the defect, and don't show that it glows. A width is at half height, for a Gaussian. It takes one vibration along the line for all those in the cell, and so is narrower than they would give wherever soft and stiff ones both take part. A cross-section is for direct capture by many phonons alone, into one final structure, and is the coefficient over √(3kT/m), with the density-of-states mass. It leaves out capture through excited or hydrogen-like states, other vibrations, Auger capture and light, so a real one can be far larger. The carrier is taken to be in its band, though many oxides trap holes by themselves. A host's atom between the sites, with an empty site beside it, has sometimes just swung aside by about 1 Å, with its bonds whole. A small v is a vacancy.", "notes_with_values_in_HSE06_unless_they_name_another_method": ["Some of these results are doubtful; see the notes after them."], "band_gap_eV": {"HSE06": 7.82, "DD-r²SCAN": 10.58, "HISS": 8.97, "r²SCAN": 6.61}, "level_above_valence_band_eV": {"HSE06": 3.12, "DD-r²SCAN": 4.55, "HISS": 3.78, "r²SCAN": 2.12}, "distance_between_the_minima_u½Å": {"HSE06": 14.39, "DD-r²SCAN": 14.81, "HISS": 14.71, "r²SCAN": 14.21}, "longest_move_of_an_atom_Å": {"HSE06": 2.35, "DD-r²SCAN": 2.43, "HISS": 2.44, "r²SCAN": 2.32}, "part_of_each_relaxation_energy_from_ions_beyond_the_cell_eV": 0.33, "states": [{"charge": 0, "net_spin_μB": 0, "structure_in_HSE06": "One Mg lies between the sites, with 4 O at 1.90 to 2.15 Å. One Mg lies 0.90 Å from a 2-fold site of O, with 4 O at 1.90 to 2.14 Å. One O lies 0.96 Å from a 2-fold site of O, with 2 O at 1.40 to 1.43 Å. A 4-fold site of Si is empty, 4.35 Å from the Mg, 1.61 Å from the Mg and 1.53 Å from the O. A 4-fold site of Si is empty, 1.35 Å from the Mg, 1.55 Å from the Mg and 4.40 Å from the O. The two empty sites are 3.06 Å apart.", "relaxation_energy_eV": {"HSE06": 2.72, "DD-r²SCAN": 3.8, "HISS": 3.58, "r²SCAN": 1.74}, "phonon_energy_meV": {"HSE06": 58}, "Huang_Rhys_factor": {"HSE06": 44.0}}, {"charge": -1, "net_spin_μB": 1, "structure_in_HSE06": "One O lies between the sites, with 1 O at 1.31 Å and 1 Mg at 2.26 Å. One Mg lies between the sites, with 4 O at 1.83 to 2.20 Å. One Mg lies between the sites, with 4 O at 1.83 to 2.26 Å. A 4-fold site of Si is empty, 1.44 Å from the O, 4.31 Å from the Mg and 1.22 Å from the Mg. A 4-fold site of Si is empty, 3.30 Å from the O, 1.33 Å from the Mg and 2.09 Å from the Mg. A 2-fold site of O is empty, 1.75 Å from the O, 2.94 Å from the Mg and 1.20 Å from the Mg.", "relaxation_is_a_rough_one_from_an_extended_curve_in": "HSE06", "relaxation_energy_eV": {"HSE06": 2.73, "DD-r²SCAN": 6.13}, "phonon_energy_meV": {"HSE06": 56}, "Huang_Rhys_factor": {"HSE06": 45.0}}], "electron_capture": {"reaction": "Mg_Si–Mg_Si(0) + e⁻ → Mg_Si–Mg_Si(-1)", "centre": "neutral", "energy_released_eV": {"HSE06": 4.7, "DD-r²SCAN": 6.03, "HISS": 5.2, "r²SCAN": 4.49}, "barrier_on_the_curves_eV": {"HSE06": "not found, as the level stops moving"}, "Marcus's_barrier_eV": {"HSE06": 0.36, "DD-r²SCAN": 0.06}, "absorbed_light_that_frees_the_carrier_eV": {"HSE06": 7.42, "DD-r²SCAN": 9.82, "HISS": 8.77, "r²SCAN": 6.22}, "no_cross_section": "No usable electron–phonon coupling was obtained."}, "hole_capture": {"reaction": "Mg_Si–Mg_Si(-1) + h⁺ → Mg_Si–Mg_Si(0)", "centre": "attractive", "energy_released_eV": {"HSE06": 3.12, "DD-r²SCAN": 4.55, "HISS": 3.78, "r²SCAN": 2.12}, "barrier_on_the_curves_eV": {"HSE06": 0.09}, "Marcus's_barrier_eV": {"HSE06": 0.01, "DD-r²SCAN": 0.01}, "emitted_light_eV": {"HSE06": 0.4, "DD-r²SCAN": 0.76, "HISS": 0.2, "r²SCAN": 0.38}, "no_cross_section": "No usable electron–phonon coupling was obtained."}, "agreement_between_methods": {"the_level_lies": {"in the gap's lower half": "HSE06, DD-r²SCAN, HISS and r²SCAN"}, "the_electron's_capture_is": {"inverted": "HSE06", "not inverted": "DD-r²SCAN"}, "the_hole's_capture_is": {"inverted": "HSE06 and DD-r²SCAN"}}, "atoms_in_HSE06": {"orbital_that_takes_the_carrier": "By Löwdin's projections at x = 0.5 and one k-point, which can make like atoms differ, it has 43% on O1 (mostly p), 30% on O4 (mostly p), 13% on O3 (mostly p) and 6% on Si1 (mostly p), and 0% on the half of the atoms that is furthest from the defect.", "bonds_and_near_distances_that_change_most_Å_from_0_to_-1": ["O2–Mg2 2.106 → 3.414", "O3–O1 1.398 → 2.501", "O1–Mg2 2.962 → 2.259", "O3–Mg2 2.137 → 1.879", "O2–Mg1 1.982 → 1.835", "Si2–O3 1.683 → 1.552"], "columns": "atom | place at x = 0, in Å from the defect's middle | move to x = 1, in Å | moments at x = 0 and 1, in μB | Bader charges likewise", "nearest_atoms": ["O1 | -1.92 0.09 2.12 | 1.12 -1.83 -0.97 | 0.00 0.65 | -0.02 -0.20", "Mg1 | 2.13 0.45 -1.75 | -0.12 0.02 -0.05 | 0.00 0.00 | 1.76 1.76", "Mg2 | -0.16 0.02 -0.26 | -0.47 0.19 0.28 | 0.00 0.00 | 1.78 1.77", "O2 | 1.90 0.02 0.17 | 0.88 0.28 -0.31 | 0.00 0.00 | -1.68 -1.67", "O3 | -0.81 0.79 1.63 | -0.05 -0.11 0.20 | 0.00 0.03 | -0.87 -1.63", "O4 | -1.57 -1.28 1.95 | -0.54 -0.51 -0.67 | 0.00 0.27 | -0.83 -0.69", "O5 | 1.35 -1.21 -2.25 | 0.00 0.03 -0.11 | 0.00 0.00 | -1.66 -1.66", "O6 | -2.02 -0.12 -0.64 | -0.25 0.27 -0.16 | 0.00 0.00 | -1.65 -1.66", "O7 | 0.44 1.36 -1.57 | -0.13 -0.08 0.17 | 0.00 0.00 | -1.68 -1.68", "Si1 | -2.66 -2.25 2.77 | -0.16 -0.18 -0.10 | 0.00 0.02 | 3.34 3.33", "Si2 | -0.13 1.90 2.69 | -0.05 -0.08 -0.05 | 0.00 0.00 | 3.33 3.33", "O8 | 4.44 -0.39 -0.29 | 0.76 -0.26 0.56 | 0.00 0.00 | -1.69 -1.68"]}, "curves_in_HSE06": {"columns": "x | Q in u½Å | the cell's energy in eV above its own minimum, of Mg_Si–Mg_Si(0) | of Mg_Si–Mg_Si(-1). Brackets mark a point that the curve leaves out, as one charge's electrons are changing their state there or before it, and a dash one that wasn't obtained.", "points": ["-0.21 | -2.99 | 2.562 | –", "-0.15 | -2.09 | 1.366 | –", "-0.09 | -1.30 | 0.569 | (4.127)", "-0.04 | -0.54 | 0.106 | (4.652)", "0.00 | 0.00 | 0.000 | (4.948)", "0.10 | 1.44 | 0.921 | (6.018)", "0.20 | 2.88 | 4.231 | (9.082)", "0.30 | 4.32 | 10.307 | (13.860)", "0.40 | 5.76 | 16.461 | (18.781)", "0.50 | 7.19 | 18.457 | 20.854", "0.60 | 8.63 | 15.462 | 17.653", "0.70 | 10.07 | 9.446 | 10.685", "0.80 | 11.51 | 4.558 | 4.358", "0.90 | 12.95 | 2.473 | 0.910", "1.00 | 14.39 | 2.387 | 0.000", "1.04 | 14.93 | 2.665 | 0.093", "1.10 | 15.78 | 3.317 | 0.543", "1.16 | 16.73 | 4.242 | 1.328", "1.25 | 17.93 | (5.556) | 2.492"]}, "host_crystal": {"primitive_cell_Å": ["4.9192 0.0000 0.0000", "-2.4596 4.2602 0.0000", "0.0000 0.0000 5.4160"], "supercell_matrix": [[-2, 1, 0], [-2, -3, 0], [2, 1, 2]], "nearest_image_Å": 13, "means_over_directions_in_r²SCAN": {"optical_permittivity": 2.4, "static_permittivity": 4.5, "mean_longitudinal_optical_phonon_meV": 124}, "masses_of_one_band_and_valley_in_HSE06": {"electron": {"density_of_states": 0.49, "harmonic_mean": 0.49}, "hole": {"density_of_states": 4.2, "harmonic_mean": 3.0}}}, "notes_on_the_results": {"notes_with_values_in_HSE06_unless_they_name_another_method": ["In Mg_Si–Mg_Si(0), Mg has left its site.", "At the other charge's structure Mg_Si–Mg_Si(0) has a lower electronic state than the one whose values are given: by 0.72 eV in HSE06 (net spin 0 μB), 1.47 eV in DD-r²SCAN (net spin 0 μB), 1.06 eV in HISS (net spin 0 μB) and 0.47 eV in r²SCAN (net spin 2 μB).", "In Mg_Si–Mg_Si(0) an atom has taken another's site.", "In Mg_Si–Mg_Si(-1), Mg has left its site.", "When the search's Mg_Si–Mg_Si(0), which is 0.10 eV above the lowest, was given an electron, it relaxed to a state 0.22 eV above the lowest Mg_Si–Mg_Si(-1).", "In HSE06 the level stops moving along the line before it reaches the conduction band. An excited state, which an extended curve may follow, or other motions could still take it there, so this doesn't show that electrons are captured slowly.", "In HSE06 the carrier changes its orbital on the defect between the minima. The curves keep to one orbital, so barriers beyond that change are less sure.", "In HSE06 a curve has a hump between the minima, so the straight line is a poor path, and its barriers, phonon energies and cross-sections may be far off.", "In DD-r²SCAN and HISS an atom ended over 0.25 Å from its start, so the values are for another structure than HSE06's.", "In DD-r²SCAN and HISS some points on the line weren't obtained, so there are no curves.", "In r²SCAN the two states didn't keep one localised orbital and their own minima along the line, so there are no curves.", "A level that involves a strongly relaxed state can depend on the cell. "]}, "run_times": ["HSE06 relaxation and search for lower electronic states in our DFT code, 4 runs (144 atoms): 18 to 59 s each on one H100.", "HSE06 in our DFT code: both charges' relaxations, the points of both curves, and the searches for lower electronic states (144 atoms): 238 s on one H100.", "HSE06 relaxation of the perfect supercell, and band edges in the primitive cell, in our DFT code (144 atoms): 15 s on one H200.", "DD-r²SCAN in our DFT code: both charges' relaxations, the points of both curves, and the searches for lower electronic states (144 atoms): 393 s on one H100.", "DD-r²SCAN relaxation of the perfect supercell, and band edges in the primitive cell, in our DFT code (144 atoms): 14 s on one H200.", "HISS in our DFT code: both charges' relaxations, the points of both curves, and the searches for lower electronic states (144 atoms): 338 s on one H100.", "HISS relaxation of the perfect supercell, and band edges in the primitive cell, in our DFT code (144 atoms): 24 s on one H200.", "r²SCAN in our DFT code: both charges' relaxations, the points of both curves, and the searches for lower electronic states (144 atoms): 822 s on 32 vCPUs (AMD EPYC 9755).", "r²SCAN relaxation of the perfect supercell, and band edges in the primitive cell, in our DFT code (144 atoms): 10 s on 32 vCPUs (AMD EPYC)."]}